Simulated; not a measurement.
{"formula": "WSe2", "space_group": "P6_3/mmc", "property": "point defect", "of": {"defect": "In on W's site"}, "method": {"name": "r²SCAN+rVV10 supercell at one k-point, searched from several starting structures in PBEsol, corrected for its size, and set against HSE06's band edges, with the energies of the states that are stable or nearly so from a larger supercell of 114 atoms", "program": "VASP 6.6.1, with our DFT code for the band edges and the permittivity, and pydefect 0.10.1 for the correction", "known_error": "This sort of defect wasn't checked systematically, but donors' levels deeper than 0.1 eV were 0.4 eV from measured ones on average, and anion vacancies' 0.6 eV; formation energies were 0.5 eV off for Schottky and Frenkel pairs, nearly all in halides, and a like calculation of neutral oxygen vacancies was 0.8 eV off; those tests had no larger supercell."}, "notes": ["Charges from +1 to −1 were calculated, in a supercell of 54 atoms whose images lie 9.9 Å apart. There, at one mean-value k-point, away from Γ, VASP relaxed twelve defect structures with PBEsol, and then, with r²SCAN+rVV10, the best at each charge that the defect held. A relaxation stops, often at its first step in the second functional, once it is predicted to gain under 4 meV more in the first or 8 meV in the second, and that gain is counted. One that runs out of steps may have up to 50 meV left. The size correction (after Kumagai and Oba) uses a static permittivity of 6.4 to 14.6 by axis.", "The remaining notes are on the crystal's structure and ground state.", "The gap in r²SCAN+rVV10 is typically 20 to 30% too narrow, by our tests."], "caution": "Some of these results are doubtful; see the notes after them.", "values": {"host_band_gap_eV": 1.5, "stable_charges": [0, -1], "further_charges_may_be_stable": true, "transition_levels": [{"charges": "0/-1", "above_valence_band_eV": 0.62, "below_conduction_band_eV": 0.88}], "formation_energy_with_fermi_level_at_valence_band_top_eV": {"+1": 3.83, "0": 3.69, "-1": 4.3}, "formation_energy_with_fermi_level_in_mid_gap_eV": null, "growth_for_these_energies": {"favours_the_defect": "most", "chemical_potentials_from_elements_at_0_K_eV": {"In": -1.67, "W": -1.84}, "in_equilibrium_with": ["elemental Se", "solid In₂Se₃ from the Materials Project"]}, "unpaired_electrons": {"0": 1, "-1": null}, "capture_of_a_carrier": {"charge_before": 0, "captures": "electron", "zero_phonon_line_eV": 0.88, "relaxation_energy_eV": 0.08, "mean_phonon_energy_meV": null, "huang_rhys_factor": null, "classical_barrier_to_nonradiative_capture_eV": null, "emission_peak_if_radiative_eV": 0.81, "emission_width_at_300_K_eV": 0.15}}, "structure": {"cell": {"a": 3.3, "c": 13.149}, "sites": [["W", "2c", "1/3", "2/3", 0.25], ["Se", "4f", "1/3", "2/3", 0.6233]], "relaxed_in": "r²SCAN+rVV10", "starting_structure": "a measured one from the Crystallography Open Database"}, "ground_state": {"method": "r²SCAN+rVV10", "program": "our DFT code", "energy_above_hull_meV_per_atom": 0, "magnetic_order": "none"}, "notes_on_the_results": {"notes": ["Aligned by the mean electrostatic potential, HSE06's valence-band top lies 0.18 eV below r²SCAN+rVV10's, and its conduction-band bottom 0.20 eV above r²SCAN+rVV10's, whose gap is 1.12 eV with the supercell's settings. These values leave out spin–orbit coupling, which narrows the ground state's gap by 0.08 eV. Unless it is said below, a deep level stays put while those edges move, so its depth changes by that edge's shift.", "With r²SCAN+rVV10, VASP also relaxed the states that are stable or nearly so in a larger supercell, of 114 atoms whose images lie 14.4 Å apart, and corrected them likewise. That changed their energies by +0.15 eV at +1, −0.05 eV at 0 and −0.05 eV at −1. The results include those changes, while the structures, the relaxation that follows a capture and any other state's energy are the first cell's. Counting from the valence-band top, the first cell alone gave (+1/0) at 0.05 eV; (0/−1) at 0.62 eV.", "No positive state was found to be stable in the gap (though the crossing (+1/0) lies only 0.15 eV inside the valence band).", "At a charge of −1, with two unpaired electrons and 76% of the atoms' spin on five W, it has 6 Se at 2.66 Å, where W had 6 Se at 2.53 Å. At a charge of 0, with one unpaired electron and 66% of the atoms' spin on two W, it has 6 Se at 2.65 to 2.69 Å, where W had 6 Se at 2.53 Å.", "At a charge of 0 the defect can capture an electron from the conduction-band bottom, which frees 0.88 eV. The atoms then move, by 1.7 amu^½ Å in mass-weighted distance, and give 0.08 eV to phonons, so the emission peaks at 0.81 eV. They relax too little within the cell for the phonons' energy to be told from noise, but by a classical estimate the band is 0.15 eV wide at half its height at 300 K. As it came, that energy is 17 meV, for a Huang–Rhys factor of 4.5, which is only for information. The two states' parabolas cross 2.1 eV up, which is the classical barrier to capture without light. Any error in HSE06's gap passes into these energies. With so little relaxation the barrier can't be told from noise either. In our tests in GaN, this method's emission peaks were 0.15 to 0.9 eV too low.", "The spin isn't settled, since in the first supercell, with no unpaired electrons the charge of −1 lies only about 0.04 eV higher than with two.", "These numbers aren't settled, and are only for information. In mid-gap the formation energy came out at 3.55 eV.", "No charge more negative than −1 was calculated, though it may reach one, so a level may be missing, and the formation energy too high. This In has three valence electrons fewer than the W that it replaces, so the defect could take electrons as far as a charge of −3, and may well have further acceptor levels. Each charge's spin was chosen at a k-point that splits degenerate levels, and in PBEsol unless another came close there, so a higher one may be the true one. Only the nearest neighbours are listed, so longer bonds may be left out.", "The functionals r²SCAN+rVV10, HSE06 and DD-RSH-CAM agree that this defect can turn negative (an acceptor level), and that it is stable at a charge of 0 and −1. A level counts here however deep it is, and needn't dope the crystal. Further charges may be stable in each. The one level that can be compared is (0/−1): r²SCAN+rVV10, HSE06 and DD-RSH-CAM put it 41%, 43% and 44% of the way up their gaps, and differ by 3% of the gap. These results aren't independent: each hybrid starts from r²SCAN+rVV10's structures and spins and tries no other charge, and r²SCAN+rVV10 takes HSE06's band edges.", "Across a series of dopants on W's site in this crystal, r²SCAN+rVV10, HSE06 and DD-RSH-CAM mostly agree on the trend of the levels that all three give as values. Among 15 dopants, 109 pairs of those levels have the same charges and lie at least 5% of the gap apart in some functional, and all three put 108 of these pairs in the same order. That leaves out any level that one of them doesn't settle, on which they may agree less. On whether a dopant can turn positive, negative, both or neither anywhere in the gap, they agree for 13 of the 15 whose stable charges all three give."]}, "run_times": {"this_property": ["Our DFT code, r²SCAN single point, 2 runs (6 atoms): 4 s (363 k-points) and 6 s (98 k-points) on 4 vCPUs.", "Our DFT code, r²SCAN single point with band energies, 3 runs (6 atoms): from 4 s (98 k-points, bands at 27 k-points) to 15 s (243 k-points, bands at 4 k-points) on 4 vCPUs, summing to 28 s.", "Our DFT code, HSE06 single point with band energies (6 atoms, 128 k-points, bands at 3 k-points): 21 s on 16 vCPUs (AMD EPYC).", "Our DFT code, r²SCAN DFPT Γ-point phonons, permittivity and Born charges with their ground state (6 atoms, 128 k-points, further k-points of its own for the field's response): 44 s on 4 vCPUs (AMD EPYC 9R45).", "pydefect, finite-size charge corrections, 16 runs: 1 to 3 s each on 4 vCPUs (AMD EPYC), summing to 35 s.", "Its runs, timed or not, include those on the perfect crystal, and any on an element, but not those behind its hull of competing phases."]}}